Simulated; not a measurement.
{"formula": "Ca2Pd5Cu5", "space_group": "Pmmm", "property": "relaxed structure and formation energy", "method": {"name": "r²SCAN", "program": "dft", "known_error": "On alloys and other crystals with few anions or none in our tests, it missed measured formation enthalpies by 0.05 eV per atom and volumes by 1.5% on average. Its competing phases and elements may have used any of our builds. Put on one zero, their energies agreed within 0.13 meV per atom in nine of ten, but about one magnetic run in fifty ended in another state."}, "notes": ["A learned potential took the relaxation's first steps, and DFT finished it. No distortion of lower symmetry was looked for, except any that an order of spins or orbitals brings, so the crystal may be unstable against one.", "The hull is built from a list of measured and predicted phases of these elements, in the same method. Most of those were relaxed by a learned potential and then loosely by DFT, which in a few left the potential's cell as it was.", "In our tests the cohesive energies of 22 transition metals missed by 0.4 eV per atom on average, and a compound carries its elements' errors in proportion.", "The states at the Fermi level are averaged over about 0.1 eV.", "A label such as Ca1 counts that element's sites, in the structure's order.", "The formation energy is relative to fcc Ca, fcc Pd (ferromagnetic in r²SCAN, unlike the real metal; the moments lower that metal by about 10 meV per Pd atom) and fcc Cu.", "Our list of phases has no other structure of this formula, so none was compared."], "values": {"formation_energy_eV_per_atom": -0.376, "energy_above_hull_meV_per_atom": 16, "cohesive_energy_eV_per_atom": 4.05, "band_gap_eV": 0.0, "states_at_fermi_level_per_eV_per_atom": 0.32, "unenhanced_sommerfeld_coefficient_mJ_per_K2_per_mol_of_atoms": 0.75, "density_g_per_cm3": 7.95, "volume_Å3_per_atom": 16.19, "magnetic_order": "none", "dimensions_of_bonding": 3, "is_polar": false, "nearest_neighbours_Å": {"Cu–Cu": 2.51, "Pd–Cu": 2.59, "Ca–Pd": 2.88}, "neighbours": {"Ca1": "6 Pd (2 at 2.88 and 4 at 2.92 Å) and 12 Cu (4 at 3.31 and 8 at 3.32 Å)", "Ca2": "10 Pd (4 at 2.99, 2 at 3.01 and 4 at 3.31 Å) and 8 Cu at 3.38 Å", "Pd1": "4 Cu at 2.62 Å, 4 Pd at 2.68 Å and 4 Ca at 3.31 Å [distorted icosahedron]", "Pd2": "4 Cu at 2.59 Å, 5 Pd (2 at 2.68, 2 at 2.89 and 1 at 3.22 Å) and 3 Ca (1 at 2.88 and 2 at 2.99 Å)", "Pd3": "6 Cu (4 at 2.59 and 2 at 2.60 Å), 3 Pd (2 at 2.89 and 1 at 2.94 Å) and 3 Ca (2 at 2.92 and 1 at 3.01 Å)", "Cu1": "4 Cu at 2.52 Å, 4 Pd at 2.60 Å and 4 Ca at 3.31 Å [distorted icosahedron]", "Cu2": "3 Cu (1 at 2.51, 1 at 2.52 and 1 at 2.53 Å), 5 Pd (4 at 2.59 and 1 at 2.62 Å) and 4 Ca (2 at 3.32 and 2 at 3.38 Å) [distorted icosahedron]"}, "lowest_mixture_of_other_formulas": [{"formula": "CaPd2", "space_group": "Fd-3m", "share_of_atoms": 0.5, "formation_energy_eV_per_atom": -0.716, "structure_is_from": "the Materials Project"}, {"formula": "PdCu3", "space_group": "P4/mmm", "share_of_atoms": 0.333, "formation_energy_eV_per_atom": -0.102, "structure_is_from": "the Materials Project"}, {"formula": "Cu", "share_of_atoms": 0.167}], "energy_above_that_mixture_meV_per_atom": 16}, "structure": {"cell": {"a": 4.298, "b": 5.041, "c": 8.968}, "sites": [["Ca", "1a", 0, 0, 0], ["Ca", "1g", 0, 0.5, 0.5], ["Pd", "1d", 0.5, 0, 0.5], ["Pd", "2q", 0, 0, 0.3207], ["Pd", "2r", 0, 0.5, 0.1641], ["Cu", "1f", 0.5, 0.5, 0], ["Cu", "4v", 0.5, 0.251, 0.2443]], "relaxed_in": "r²SCAN", "before_relaxation": {"source": "a calculated one from the Alexandria database", "space_group": "Pmmm", "cell": {"a": 4.344, "b": 5.13, "c": 9.056}, "sites": [["Ca", "1a", 0, 0, 0], ["Ca", "1g", 0, 0.5, 0.5], ["Pd", "1d", 0.5, 0, 0.5], ["Pd", "2q", 0, 0, 0.3214], ["Pd", "2r", 0, 0.5, 0.1643], ["Cu", "1f", 0.5, 0.5, 0], ["Cu", "4v", 0.5, 0.2508, 0.2444]]}}, "notes_on_the_results": {"notes": ["The relaxed crystal is itself among the listed phases, one from Alexandria.", "No lower state came from starting with parallel spins."]}, "run_times": {"relaxation_and_ground_state": ["The learned potential PET-MAD, first guess at the structure, which DFT may not use (12 atoms): 13 s on 4 vCPUs (AMD EPYC).", "r²SCAN single point, 5 runs (12 atoms): from 12 s (48 k-points, spin-polarised) to 36 s (448 k-points) on 4 vCPUs (AMD EPYC), summing to 2.0 min.", "r²SCAN relaxation (12 atoms, 210 k-points, 4 steps): 14 s on 16 vCPUs (AMD EPYC).", "r²SCAN single point with band energies (12 atoms, 252 k-points, bands at 226 k-points): 15 s on 16 vCPUs (AMD EPYC).", "Together these used 16 vCPU-minutes."]}}